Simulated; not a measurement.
{"material": "amorphous La₅₀Al₄₀Hf₁₀ oxynitride with 31% N", "nominal_atomic_percent": {"Al": 17.08, "Hf": 4.27, "La": 21.35, "N": 17.76, "O": 39.54}, "how_its_cells_were_made": "The learned potential PET-MAD-S 1.6 cooled 6 melts of about 100 atoms (starting temperature 3800 to 4300 K) at 85 to 94 K/ps, with its pressure corrected to DFT's, to 45% of their starting temperature, and then to 300 K in a few ps. VASP, in r²SCAN+rVV10 without spin, then relaxed each glass's atoms and volume at 0 K. Springs kept the hot anions from pairing. So fast a quench leaves more disorder than a real glass has, and the composition may really crystallise or unmix.", "cells": 6, "density": {"method": "The volume that VASP's r²SCAN+rVV10 gave after the learned potential's quench.", "known_error": "It was 4% from the measured density (root mean square) in 45 oxide glasses and dense films.", "g_per_cm3": 5.66}, "thermal_conductivity": {"method": "Calculated by the harmonic theory of Allen and Feldman, in r²SCAN+rVV10 without spin, by our plane-wave PAW DFT code. That relaxed each cell's atoms again at its volume, to 0.003 eV/Å, and found its force constants by perturbation theory, at 500 eV and Γ. They were interpolated to 4×4×4 wavevectors, with the long-ranged forces of the Born charges. A mode's diffusivity sums its couplings to the others by the heat flux, and we gave that sum's delta function a Gaussian's standard deviation of 1 to 1.1 meV, which is four spacings of the lower half of the modes. The modes have Bose–Einstein statistics, and the structure is frozen at every temperature. Anharmonicity, the long free paths of sound waves, any electrons' heat and a film's interfaces are left out.", "known_error": "It usually reads low, and it failed its check on films. For about 55 bulk oxide glasses at room temperature, it gave a median 0.8 of the measured value, and 0.65 to 1.1 for eight in ten. About a quarter of those were measured as diffusivities, which we multiplied by our own heat capacities. For 19 oxide and nitride films the median was 0.8 too, but that range was 0.5 to 1.6, and it predicted the changes between one laboratory's films no better than assuming none. In–Zn and In–Ga–Zn oxides read 0.45 to 0.75, and no oxide of Hf or Zr could be checked. Other temperatures are nearly unchecked, and the cold values can be much lower still, as Si₃N₄'s was at 100 K.", "numerical_tests": "In tests on three to fourteen oxide cells each, other k-points, a higher cutoff or HSE06 moved the value at 300 K by under 2%. Twice the atoms moved Al₂O₃'s by 2%, and SiO₂'s by −1 ± 8%. VASP's force constants, with our own sum, agreed within 3% in two cells.", "cautions": ["Some of these results are doubtful; see the notes after them."], "at_300_k_w_per_m_k": 0.737, "its_standard_error_over_the_cells": 0.01, "by_cell_at_300_k_w_per_m_k": {"1": 0.71, "2": 0.749, "3": 0.724, "4": 0.778, "5": 0.739, "6": 0.723}, "thermal_diffusivity_at_300_k_mm2_per_s": 0.348, "by_temperature_w_per_m_k": {"100 K": 0.373, "150 K": 0.513, "200 K": 0.615, "250 K": 0.687, "300 K": 0.737, "400 K": 0.8, "500 K": 0.835, "600 K": 0.855}, "notes_on_the_results": {"cautions": ["In cells 1 and 6, some interpolated modes away from Γ are imaginary, and are left out."]}}, "minimum_thermal_conductivity": {"method": "Cahill and Pohl's formula, for comparison, with the speeds of sound from Voigt's averages of VASP's r²SCAN+rVV10 elastic constants. For those a learned potential proposed how the ions follow a strain.", "known_error": "For about 75 oxides and nitrides, the value at 300 K was a median 1.0 times the measured one, and 0.7 to 1.6 for eight in ten. Such cells' Young's moduli average about a fifth under the measured ones, so the speeds are probably a tenth low.", "longitudinal_and_transverse_speeds_km_per_s": [4.91, 2.55], "at_300_k_w_per_m_k": 0.84, "at_high_temperature_w_per_m_k": 0.92}, "thermodynamics": {"method": "Our harmonic sums over the same r²SCAN+rVV10 modes of our DFT code, at constant volume.", "known_error": "They weren't checked against measurements. They leave out anharmonicity, expansion, the glass transition and the configurational entropy.", "heat_capacity_j_per_g_k": {"100 K": 0.166, "150 K": 0.241, "200 K": 0.299, "250 K": 0.342, "300 K": 0.374, "400 K": 0.415, "500 K": 0.439, "600 K": 0.454}, "vibrational_entropy_at_300_k_j_per_k_and_mole_of_atoms": 21.2, "zero_point_energy_mev_per_atom": 67.0}, "vibrations": {"method": "Our sums over the same harmonic r²SCAN+rVV10 modes and Allen–Feldman diffusivities of our DFT code, with the cells pooled. A participation ratio is 1 where all atoms share a mode's energy equally.", "known_error": "They weren't checked against measurements. In four cells of various glasses, VASP's wavenumbers agreed within about 5 cm⁻¹ (root mean square). So small a cell describes the lowest band poorly, and overstates a localised mode's participation ratio.", "columns": ["per cent of the modes", "their mean diffusivity in mm²/s", "per cent of the conductivity at 300 K", "their mean participation ratio at Γ", "per cent of the infrared intensity at Γ, by the Born charges of every cell"], "by_wavenumber_per_cm": {"0 to 100": [12.0, 0.527, 23.6, 0.2, 1.6], "100 to 200": [18.9, 0.334, 23.0, 0.29, 10.6], "200 to 300": [15.7, 0.301, 15.9, 0.39, 15.5], "300 to 400": [14.7, 0.374, 16.5, 0.37, 17.0], "400 to 500": [11.6, 0.357, 10.8, 0.34, 14.5], "500 to 600": [8.5, 0.268, 5.0, 0.27, 11.1], "600 to 700": [8.1, 0.209, 3.0, 0.19, 14.4], "700 to 800": [6.5, 0.191, 1.8, 0.14, 10.2], "800 to 900": [3.5, 0.108, 0.4, 0.08, 4.2], "900 to 1000": [0.5, 0.031, 0.0, 0.03, 0.8], "1000 to 1100": [0.1, 0.007, 0.0, 0.01, 0.1]}}, "dielectric_response": {"method": "Perturbation theory in r²SCAN+rVV10 by our DFT code, on a shifted 2×2×2 mesh, with the ions' part from the harmonic modes at Γ. One soft mode can dominate that part in a cell, so these are medians over every cell.", "known_error": "These weren't themselves checked against measurements. In 356 oxide cells both constants were a median 2% above those of a method in VASP, whose static constant erred by about 25% against measured oxides. That one was 1.6 to 1.8 times too high for five of nine films with much La or Zr, and only 0.4 to 0.6 of the four highest measured constants, those of Nb₂O₅, SrTa₂O₆, LaLuO₃ and a bismuth borate.", "electronic_dielectric_constant": 4.52, "static_dielectric_constant": 21.0, "mean_born_charges_e": {"Al": 2.57, "Hf": 4.13, "La": 4.03, "N": -2.86, "O": -2.45}}, "run_times": ["r²SCAN+rVV10 relaxation, perturbation theory with a field and Allen–Feldman sums in our DFT code, 6 runs (96 to 103 atoms): 550 to 701 s each on 16 vCPUs (AMD EPYC)."]}